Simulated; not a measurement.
{"formula": "Ca4Au5Zn3", "space_group": "Pm", "property": "relaxed structure and formation energy", "method": {"name": "r²SCAN", "program": "our DFT code", "known_error": "On alloys and other crystals with few anions or none in our tests, it missed measured formation enthalpies by 0.05 eV per atom and volumes by 1.5% on average. Its competing phases and elements may have used any of our builds. Put on one zero, their energies agreed within 0.13 meV per atom in nine of ten, but about one magnetic run in fifty ended in another state."}, "notes": ["A learned potential took the relaxation's first steps, and DFT finished it. No distortion of lower symmetry was looked for, except any that an order of spins or orbitals brings, so the crystal may be unstable against one.", "The values with spin–orbit coupling rest on a further run, with no atom moved. All the others leave it out. In our tests on six compounds, our DFT code and VASP differed by 0.01 eV per atom on average in the coupling's effect on the formation energy.", "The hull is built from a list of measured and predicted phases of these elements, in the same method. Most of those were relaxed by a learned potential and then loosely by DFT, which in a few left the potential's cell as it was.", "In our tests the cohesive energies of 22 transition metals missed by 0.4 eV per atom on average, and a compound carries its elements' errors in proportion.", "The states at the Fermi level are averaged over about 0.1 eV.", "A label such as Ca1 counts that element's sites, in the structure's order.", "The formation energy is relative to fcc Ca, fcc Au and hcp Zn.", "Our list of phases has no other structure of this formula, so none was compared."], "values": {"formation_energy_eV_per_atom": -0.694, "energy_above_hull_meV_per_atom": 1, "cohesive_energy_eV_per_atom": 3.18, "band_gap_eV": 0.0, "states_at_fermi_level_per_eV_per_atom": 0.49, "unenhanced_sommerfeld_coefficient_mJ_per_K2_per_mol_of_atoms": 1.16, "density_g_per_cm3": 8.66, "volume_Å3_per_atom": 21.44, "magnetic_order": "none", "formation_energy_with_spin_orbit_eV_per_atom": -0.706, "band_gap_with_spin_orbit_eV": 0.0, "states_at_fermi_level_with_spin_orbit_per_eV_per_atom": 0.49, "dimensions_of_bonding": 3, "is_polar": true, "nearest_neighbours_Å": {"Au–Zn": 2.57, "Au–Au": 2.77, "Ca–Au": 3.04}, "neighbours": {"Ca1": "7 Au at 3.06 to 3.38 Å, 5 Zn (2 at 3.13, 1 at 3.28 and 2 at 3.34 Å) and 4 Ca (1 at 3.68, 1 at 3.70 and 2 at 3.82 Å)", "Ca2": "7 Au at 3.04 to 3.53 Å, 5 Zn (2 at 3.14, 1 at 3.25 and 2 at 3.41 Å) and 2 Ca at 3.68 and 3.70 Å", "Ca3": "8 Au (7 at 3.17 to 3.21 and 1 at 3.62 Å), 4 Zn at 3.22 Å and 4 Ca (1 at 3.62, 1 at 3.76 and 2 at 3.82 Å)", "Ca4": "8 Au at 3.11 to 3.60 Å, 4 Zn (1 at 3.24, 1 at 3.34 and 2 at 3.35 Å) and 2 Ca at 3.62 and 3.76 Å", "Au1": "3 Zn (2 at 2.57 and 1 at 2.74 Å), 1 Au at 2.77 Å and 6 Ca at 3.04 to 3.38 Å", "Au2": "4 Au (1 at 2.77, 2 at 2.79 and 1 at 2.98 Å) and 6 Ca at 3.12 to 3.36 Å", "Au3": "3 Zn (2 at 2.67 and 1 at 2.68 Å), 1 Au at 2.98 Å and 6 Ca (1 at 3.06, 4 at 3.17 and 1 at 3.53 Å)", "Au4": "2 Zn at 2.59 and 2.80 Å, 2 Au at 2.79 Å and 5 Ca (2 at 3.04, 2 at 3.16 and 1 at 3.20 Å)", "Au5": "4 Zn (2 at 2.66, 1 at 2.68 and 1 at 2.74 Å) and 6 Ca (5 at 3.11 to 3.19 and 1 at 3.62 Å)", "Zn1 and Zn3": "4 Au at 2.66 to 2.80 Å and 6 Ca at 3.14 to 3.35 Å", "Zn2": "4 Au (2 at 2.57, 1 at 2.59 and 1 at 2.74 Å) and 6 Ca at 3.13 to 3.41 Å"}, "shortest_distances_of_other_pairs_Å": {"Zn–Zn": 3.55}, "lowest_mixture_of_other_formulas": [{"formula": "CaAuZn", "space_group": "Pnma", "share_of_atoms": 0.5, "formation_energy_eV_per_atom": -0.66, "structure_is_by_analogy": true}, {"formula": "Ca2Au3Zn", "space_group": "Cm", "share_of_atoms": 0.5, "formation_energy_eV_per_atom": -0.729, "structure_is_from": "OQMD"}], "energy_above_that_mixture_meV_per_atom": 1}, "structure": {"cell": {"a": 7.201, "b": 4.5, "c": 7.939, "beta": 90.56}, "sites": [["Ca", "1a", 0, 0, 0], ["Ca", "1a", 0.4973, 0, 0.8974], ["Ca", "1b", 0.0177, 0.5, 0.3889], ["Ca", "1b", 0.5084, 0.5, 0.4908], ["Au", "1a", 0.204, 0, 0.6185], ["Au", "1a", 0.3118, 0, 0.2842], ["Au", "1a", 0.7261, 0, 0.2921], ["Au", "1b", 0.2969, 0.5, 0.0774], ["Au", "1b", 0.7875, 0.5, 0.7922], ["Zn", "1a", 0.8239, 0, 0.6181], ["Zn", "1b", 0.1676, 0.5, 0.7724], ["Zn", "1b", 0.6838, 0.5, 0.1159]], "relaxed_in": "r²SCAN", "before_relaxation": {"source": "a guess, made by putting other elements into another crystal's structure, and relaxing or resizing it with learned potentials", "space_group": "Pm", "cell": {"a": 7.235, "b": 4.522, "c": 7.925, "beta": 90.44}, "sites": [["Ca", "1a", 0, 0, 0], ["Ca", "1a", 0.4972, 0, 0.8993], ["Ca", "1b", 0.0182, 0.5, 0.389], ["Ca", "1b", 0.5066, 0.5, 0.4929], ["Au", "1a", 0.2021, 0, 0.6189], ["Au", "1a", 0.3144, 0, 0.2836], ["Au", "1a", 0.7248, 0, 0.2935], ["Au", "1b", 0.297, 0.5, 0.0786], ["Au", "1b", 0.7879, 0.5, 0.795], ["Zn", "1a", 0.8266, 0, 0.6211], ["Zn", "1b", 0.1657, 0.5, 0.7724], ["Zn", "1b", 0.6829, 0.5, 0.1186]]}}, "notes_on_the_results": {"notes": ["The relaxed crystal is itself among the listed phases, one built by analogy with a form of Ca₄Au₅Cd₃.", "No lower state came from starting with parallel or opposed spins."]}, "run_times": {"relaxation_and_ground_state": ["The learned potential PET-MAD, first guess at the structure, which DFT may not use (12 atoms): 14 s on 4 vCPUs (AMD EPYC).", "Our DFT code, r²SCAN single point, 2 runs (12 atoms): 19 s (128 k-points, light settings) and 41 s (48 k-points, spin-polarised) on 4 vCPUs (AMD EPYC).", "Our DFT code, r²SCAN single point, 11 runs (12 atoms): from 11 s to 22 s (both of those: 128 k-points, spin-polarised, light settings) on 16 vCPUs (AMD EPYC), summing to 3.2 min.", "Our DFT code, r²SCAN relaxation, 2 runs (12 atoms): 21 s (144 k-points, 5 steps) and 50 s (350 k-points, 6 steps) on 16 vCPUs (AMD EPYC).", "Our DFT code, r²SCAN single point with band energies (12 atoms, 168 k-points, bands at 258 k-points): 29 s on 16 vCPUs (AMD EPYC).", "Our DFT code, r²SCAN single point with density of states (12 atoms, 80 k-points, 640-point k-mesh for the density of states): 24 s on 16 vCPUs (AMD EPYC).", "Our DFT code, r²SCAN+SOC single point with density of states (12 atoms, 80 k-points, 640-point k-mesh for the density of states): 87 s on 16 vCPUs (AMD EPYC).", "Together these used 1.9 vCPU-hours."]}}